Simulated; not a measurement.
{"formula": "GeH3SCl3", "space_group": "Cm", "property": "refractive index and optical absorption", "method": {"name": "r²SCAN+rVV10 by independent particles, moved to HSE06's gap, without excitons, local fields, phonons or spin–orbit coupling", "program": "dft", "known_error": "In our tests on three crystals of molecules or rare-gas atoms the refractive index was 6 to 9% too high, partly because their relaxed cells are denser than the measured ones."}, "notes": ["The onsets rest on HSE06's gap, which is too narrow in such crystals, and leave out excitons, which lower a real edge and so take back much of that error, or reverse it. In our two tests, that gap lay 0.3 and 0.4 eV above the measured edge of absorption.", "If this is a halide perovskite, its gap with the coupling is far too narrow: in our tests by 0.5 eV with germanium, and in static cubic cells by 1.1 to 2.1 with tin and 1.5 with lead.", "Coordinates of k are in the reciprocal axes of the conventional cell.", "The remaining notes are on the crystal's structure and ground state.", "In a crystal of molecules, the gap in r²SCAN+rVV10 was typically 35 to 45% narrower than by G₀W₀ in our tests."], "caution": "Some of these results are doubtful; see the notes after them.", "values": {"refractive_index_at_long_wavelengths": 2.02, "electronic_permittivity": 4.06, "refractive_index_at_589_nm": 2.14, "refractive_index_at_589_nm_by_polarisation": {"at 16° from a": 2.1, "at 14° from c": 2.14, "along b": 2.17}, "birefringence_at_long_wavelengths": 0.055, "birefringence_at_589_nm": 0.072, "abbe_number": null, "onset_of_direct_absorption_at_1_per_μm_eV": 2.76, "onset_above_band_gap_eV": 0.02, "onset_of_direct_absorption_at_10_per_μm_eV": 3.38, "direct_absorption_at_589_nm_per_μm": 0, "efficiency_of_an_ideal_solar_cell_0.5_μm_thick_by_direct_absorption_percent": 7.5}, "structure": {"cell": {"a": 7.516, "b": 7.796, "c": 5.362, "beta": 91.31}, "sites": [["Ge", "2a", 0, 0, 0], ["H", "2a", 0.3828, 0, 0.3629], ["H", "4b", 0.1103, 0.3721, 0.33], ["S", "2a", 0.5442, 0, 0.4834], ["Cl", "2a", 0.9949, 0, 0.5639], ["Cl", "4b", 0.2206, 0.2203, 0.0418]], "relaxed_in": "r²SCAN+rVV10", "starting_structure": "a calculated one from the Alexandria database"}, "ground_state": {"method": "r²SCAN+rVV10", "program": "dft", "energy_above_hull_meV_per_atom": 26, "magnetic_order": "none"}, "notes_on_the_results": {"notes": ["Every transition is moved up by 0.45 eV, which makes the least direct gap 2.75 eV, as in HSE06. That is also its band gap.", "The transition across r²SCAN+rVV10's least direct gap, at the zone-boundary point k = (0, 1, 0.5), is allowed: its Kane energy 2|p|²/m is 5.23 eV, as a mean over polarisations. That is summed over the 2 transitions within about 0.03 eV of the lowest.", "Some polarisation reaches 1 per μm at 2.75 eV, and at 2.84 eV all of them do, a spread of 0.09 eV. The first polarisation lies along b and the last at 23° from a, 90° apart.", "Up to 10 eV, the mean ε₂, smoothed by 0.1 eV, has peaks of 3.4 at 4.1 eV and 6.4 at 6.9 eV.", "The mean index rises by 0.1292 from 656 to 486 nm, for an Abbe number of 8.8, which doesn't count, since the crystal absorbs at or near those wavelengths.", "Sunlight (AM1.5G) offers 3.6 mA/cm² above the band gap of 2.75 eV, of which a film 500 nm thick on a mirror, with no reflection at its front, absorbs 3.4. With only the radiative loss of a perfect absorber with that gap, a film's efficiency would be 7.5%.", "Spin–orbit coupling, which is left out, narrows the band gap by 0.09 eV, and may move the onsets by as much.", "The remaining notes are on the crystal's structure and ground state.", "The crystal's relaxation moved far from the starting structure.", "The crystal's relaxation began in space group P1 with 8 atoms in the primitive cell, and ended within 0.03 Å of the higher symmetry of space group Cm."]}, "run_times": {"this_property": ["HSE06 single point with band energies (8 atoms, 54 k-points, bands at 4 k-points): 12 s on 16 vCPUs (Intel Xeon).", "r²SCAN+rVV10 single point with independent-particle optics (8 atoms, 108 k-points, 53 bands, k·p interpolation between the k-points): 82 s on 4 vCPUs (Intel Xeon).", "r²SCAN+rVV10 single point with independent-particle optics (8 atoms, 108 k-points, 1 k-point for the optics, 14 empty bands): 51 s on 4 vCPUs (Intel Xeon).", "Together these used 12 vCPU-minutes."]}}